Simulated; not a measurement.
{"formula": "MnFeF4", "space_group": "P2_1/c", "property": "refractive index and optical absorption", "method": {"name": "r²SCAN+U by independent particles, moved to HSE06's gap, without excitons, local fields, phonons or spin–orbit coupling", "program": "dft", "known_error": "We have no test on magnets, and in our tests on 54 other crystals with direct gaps over 1.2 eV, it missed the refractive index measured below the gap by 3% on average."}, "notes": ["In a magnet one shift for all transitions is crude, and those within an ion's own shell, which colour many such crystals, are missing.", "The onsets share the error of HSE06's gap. In our tests on 44 magnetic insulators of 3d metals, HSE06 missed the measured gap, mostly an edge of absorption, by 0.7 eV on average, and was usually too wide.", "The remaining notes are on the crystal's structure and ground state.", "In our tests on five chlorides and bromides, the gap in r²SCAN with a U was up to 1.5 eV too narrow. We have tested no fluoride, whose gap may be several eV too narrow.", "r²SCAN+U can choose the wrong magnetic order, or give one to a crystal that really has none."], "structure": {"cell": {"a": 5.828, "b": 4.805, "c": 5.832, "beta": 110.69}, "sites": [["Mn", "2a", 0, 0, 0], ["Fe", "2d", 0.5, 0, 0.5], ["F", "4e", 0.1529, 0.1883, 0.3489], ["F", "4e", 0.3533, 0.7039, 0.6501]], "relaxed_in": "r²SCAN+U (U = 1.7 eV on Mn and 2.5 eV on Fe)", "starting_structure": "a guess, made by putting other elements into another crystal's structure, and relaxing or resizing it with learned potentials"}, "values": {"refractive_index_at_long_wavelengths": 1.53, "electronic_permittivity": 2.34, "refractive_index_at_589_nm": 1.54, "refractive_index_at_589_nm_by_polarisation": {"at 29° from c": 1.54, "along b": 1.54, "at 50° from a": 1.55}, "birefringence_at_long_wavelengths": 0.011, "birefringence_at_589_nm": 0.011, "abbe_number": 57, "onset_of_direct_absorption_at_1_per_μm_eV": 5.21, "onset_above_band_gap_eV": 1.64, "onset_of_direct_absorption_at_10_per_μm_eV": 6.46, "direct_absorption_at_589_nm_per_μm": 0, "efficiency_of_an_ideal_solar_cell_0.5_μm_thick_by_direct_absorption_percent": 0.0}, "ground_state": {"method": "r²SCAN+U", "program": "dft", "energy_above_hull_meV_per_atom": 2, "magnetic_order": "antiferromagnetic"}, "notes_on_the_results": {"notes": ["Every transition is moved up by 0.68 eV, which makes the least direct gap 3.62 eV, as in HSE06. The band gap in HSE06 is 3.58 eV, and without phonons nothing is absorbed between the two.", "The transition across r²SCAN+U's least direct gap, at Γ, is forbidden or nearly so: its Kane energy 2|p|²/m is under 0.01 eV. No transition at that point up to 3.0 eV higher has a mean Kane energy of 1 eV.", "Direct absorption that is under 1 per μm, but can still matter in a thick piece, begins at the least direct gap of 3.62 eV.", "Some polarisation reaches 1 per μm at 5.21 eV, and at 5.40 eV all of them do, a spread of 0.19 eV. The first polarisation lies nearly perpendicular to the ac plane and the last nearly perpendicular to the ab plane, 87° apart. In between, the strongest absorption falls back to 0.88 per μm, at 5.30 eV.", "Up to 11 eV, the mean ε₂, smoothed by 0.1 eV, has peaks of 0.35 at 5.5 eV, 0.57 at 6.6 eV, 1.5 at 8.9 eV and 2.1 at 10.1 eV."]}, "run_times": {"this_property": ["HSE06 single point with band energies (12 atoms, 75 k-points, bands at 7 k-points, spin-polarised): 43 s on 16 vCPUs (AMD EPYC).", "r²SCAN+U single point with independent-particle optics (12 atoms, 240 k-points, 60-point k-mesh for the optics, 114 bands, k·p interpolation between the k-points, spin-polarised): 56 s on 16 vCPUs (AMD EPYC).", "r²SCAN+U single point with independent-particle optics (12 atoms, 240 k-points, 1 k-point for the optics, 39 empty bands, spin-polarised): 55 s on 16 vCPUs (AMD EPYC).", "Together these used 41 vCPU-minutes."]}}